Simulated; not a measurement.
{"material": "amorphous Hf₈₃Ta₁₂Si₅ oxide", "family": "amorphous high-κ oxides", "design": {"base": "Hf", "second": "Ta", "second_percent": 12, "third": "Si", "third_percent": 5, "fourth": null, "fourth_percent": 0, "nitrogen": 0}, "nominal_atomic_percent": {"Hf": 27.12, "O": 67.32, "Si": 1.63, "Ta": 3.92}, "method": "The learned potential PET-MAD-S 1.6 cooled 6 melts of about 100 atoms (starting temperature 3900 to 4400 K) at 85 to 96 K/ps, with its pressure corrected to DFT's, to 45% of their starting temperature, and then to 300 K in a few ps. r²SCAN+rVV10 then relaxed each glass's atoms and volume at 0 K. Springs kept the hot anions from pairing. So fast a quench leaves more disorder than a real glass has, and the composition may really crystallise or unmix. VASP then calculated the cells in r²SCAN+rVV10 at one k-point, without spin. A cell counts as relaxed if no force is over 0.15 eV/Å. A learned potential proposes how the ions follow a strain or a field, and directions in which it slides are pinned. That can leave one cell's modulus a fifth too high. The moduli are Voigt's averages, an upper bound. Neighbours are counted within 1.32 times the cation's usual distance to its three nearest anions, and their means are over the cations. The mean bond length averages each kind of bond's median. The formation energy is from the elements' crystals and molecules, whose runs had their own cutoff and k-meshes, with no correction. The electrons' responses are plain r²SCAN's. The spectrum is of independent electrons on a finer mesh, with the empty bands raised by HSE06's shift. Tauc's line is fitted where α is 30,000 to 200,000 per cm, and no gap is given where it ends well below the cells' lowest transitions. The index is at 633 nm, from ε∞ in a finite field, with that spectrum's dispersion.", "check_against_measurements": {"summary": "Against measurements on dense films and bulk glasses of oxides and oxynitrides, this method's mean error, and its root-mean-square error in a change, were: density 1% low and 5% (45 cases); Young's modulus 18% low and 21% (29 cases); index 1% high and 3% (34 cases); dielectric constant κ 3% low and 37% (76 cases); Tauc gap 13% low and 23% (31 cases, and 1 with no value). Over amorphous materials of all sorts, they were 1% high and 2% for 50 bond lengths, and 1% high and 13% for 53 coordination numbers. No formation energy or thermal conductivity was compared.", "properties": {"density": {"bar": "met", "least_change_taken_as_resolved": "12%"}, "Young's modulus": {"bar": "missed, with an error in a change of 21% (23% among films), against a bar of 11% and 64% for predicting no change", "least_change_taken_as_resolved": "26%"}, "refractive index": {"bar": "missed, with an error in a change of 4.1% among films, against a bar of 3.5% and 19% for predicting no change", "least_change_taken_as_resolved": "7%"}, "dielectric constant κ": {"bar": "missed, with an error in a change of 37% (45% among films), against a bar of 15% and 90% for predicting no change", "least_change_taken_as_resolved": "57%"}, "Tauc gap": {"bar": "missed, with an error in a change of 23%, against a bar of 9% and 39% for predicting no change", "least_change_taken_as_resolved": "26%"}, "mean bond length": {"bar": "missed, with an error in a change of 2.7% among films, against a bar of 2% and 22% for predicting no change", "least_change_taken_as_resolved": "4%"}, "mean coordination number": {"bar": "missed, with an error in a change of 13% (15% among films), against a bar of 10% and 69% for predicting no change", "least_change_taken_as_resolved": "17%"}}}, "density_g_per_cm3": {"mean": 8.947, "standard_error": 0.093, "cells": 6}, "youngs_modulus_gpa": {"mean": 142.765, "standard_error": 5.476, "cells": 6}, "refractive_index": {"mean": 2.067, "standard_error": 0.011, "cells": 4}, "static_dielectric_constant": {"mean": 17.644, "standard_error": 0.645, "cells": 4}, "tauc_gap_ev": {"mean": 5.285, "standard_error": 0.034, "cells": 4}, "mean_coordination": {"mean": 6.264, "standard_error": 0.055, "cells": 6}, "mean_bond_length_angstrom": {"mean": 2.081, "standard_error": 0.004, "cells": 6}, "formation_energy_ev_per_atom": {"mean": -3.599, "standard_error": 0.01, "cells": 6}, "reuss_lower_bound_on_youngs_modulus_gpa": 131.334, "neighbours": {"Hf": {"O": {"number": 6.436, "median_distance_angstrom": 2.11}}, "O": {"Hf": {"number": 2.584, "median_distance_angstrom": 2.11}, "Si": {"number": 0.101, "median_distance_angstrom": 1.64}, "Ta": {"number": 0.355, "median_distance_angstrom": 1.995}}, "Si": {"O": {"number": 4.1, "median_distance_angstrom": 1.64}}, "Ta": {"O": {"number": 6.0, "median_distance_angstrom": 1.995}}}, "spectrum": {"note": "Near and below the gap it includes the defect states that so fast a quench leaves.", "photon_energy_ev": [4.3, 4.8, 5.3, 5.8, 6.3, 6.8, 7.3, 7.8, 8.3], "epsilon_2": [0.0, 0.003, 0.062, 0.389, 1.374, 2.705, 3.927, 4.809, 5.048]}, "notes_on_the_results": {"remarks": ["HSE06's highest filled and lowest empty levels at Γ, which may be a defect's, lie 4.93, 5.12, 4.84, 5.20 eV apart in the cells. It puts the six levels on each side of the gap 1.11 eV further apart, on average, than r²SCAN does.", "Tauc's line is fitted to the cells' mean r²SCAN spectrum of independent electrons, raised by that much, where α is 30,000 to 200,000 cm⁻¹. α first reaches 10,000 cm⁻¹ at 5.45 eV and 100,000 cm⁻¹ at 6.10 eV.", "The cells' own indices are 2.039, 2.082, 2.062, 2.086, and those cells' mean density is 8.881 g/cm³."]}, "run_times": ["melt and quench on the learned potential PET-MAD-S 1.6 (with VASP's single points, to correct its pressure), 6 runs (98 to 101 atoms): 3,512 to 8,797 s each on 4 vCPUs (AMD EPYC, Intel Xeon).", "r²SCAN+rVV10 relaxation in VASP, 6 runs (98 to 101 atoms): 225 to 745 s each on 16 vCPUs (AMD EPYC, Intel Xeon).", "r²SCAN response to a field in VASP, 4 runs (98 to 101 atoms): 1,013 to 1,653 s each on 16 vCPUs (AMD EPYC, Intel Xeon).", "r²SCAN+rVV10 force constants in VASP, 4 runs (98 to 101 atoms): 593 to 1,006 s each on 16 vCPUs (AMD EPYC, Intel Xeon).", "r²SCAN+rVV10 elastic constants in VASP, 6 runs (98 to 101 atoms): 734 to 1,589 s each on 16 vCPUs (AMD EPYC, Intel Xeon).", "HSE06 levels in VASP, 4 runs (98 to 101 atoms): 159 to 327 s each on 16 vCPUs (AMD EPYC, Intel Xeon).", "r²SCAN optical spectrum in VASP, 4 runs (98 to 101 atoms): 539 to 840 s each on 16 vCPUs (AMD EPYC)."]}